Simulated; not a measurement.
{"series": "Guests making the same hops into vacancies of amorphous Ru₈₀P₂₀, in which only the guest changes", "guest": "Cu", "host": "amorphous Ru₈₀P₂₀", "what": "One Cu atom on a site of Ru, hopping into a vacancy of that site's element beside it. A real glass needn't diffuse by vacancies, which can close up, above all when it's warm.", "method": "Plane-wave PAW DFT in our DFT code, in neutral cells at the host's own lattice, with a Gaussian smearing of 0.1 eV and no vibrational terms. r²SCAN relaxed the atoms to about 0.025 eV/Å, and ran climbing-image elastic bands to 0.06, at the one k-point (¼, ¼, ¼) and without the program's default test that a top has only one unstable direction. Its energies are single points with a search for lower electronic states, on a shifted 2×2×2 mesh, with a smooth cutoff centred on 510 eV, and are extrapolated to no smearing. PBEsol and RPBE have the same structures, scaled to the host's volume in that functional, with no relaxation or search of their own, so a very low barrier can come out negative. They start from r²SCAN's state, or for a foreign guest from V to Ni afresh, with a moment on it.", "search": "The learned potential PET-MAD-S 1.6 tried 96 random vacancies, each with up to three of its nearest like atoms. 89 stayed open at both ends of a hop with a barrier, and each took its easiest such hop. r²SCAN ran 12 of them for the host's own atom, and these are among those that it confirmed. So they aren't a fair sample of all its sites, and probably favour that atom over a guest. A guest starts from that atom's band. The potential also relaxed three bowed paths for it, and r²SCAN ran the lowest that went another way, if that was about as low. Other neighbours' hops, and the vacancy's way back round the guest, weren't tried.", "definitions": "The substitution energy is that of exchanging a host atom for the guest, with both elements as reservoirs. It and the binding count from any lower state to which the host relaxed once its atom was put back (host_settled_by_eV). A vacancy's formation energy is against its own element too. The binding is positive where the guest makes the vacancy cheaper to form. The barrier is the path's top over its start. The activation over the host's own atom is the guest's barrier, less that atom's on the same hop and less the binding. An element's reference is its crystal, relaxed in each functional: face-centred cubic Cu; hexagonal close-packed Ru. A rate is (kT/h) exp(−barrier/kT), with that prefactor assumed, for a guest that is already at the start. It ignores the hop back, and so is no rate of diffusion. Neighbours lie within 0.45 Å of the sum of the two covalent radii. Charges and volumes are Bader's, and are null where the program warned of unstable basins at or beside the guest, and for Be, whose charges proved erratic. Moments are Hirshfeld's, and in a host that is otherwise no magnet a small one on the cell alone may be an artefact. atoms_near lists those within 3.6 Å of the guest, by their x, y and z from it in Å. band is at the one k-point, and gives each image's distance of the guest from its start in Å, and its energy in eV. Of the other bands, an unfinished one was usually stopped as too high, so its top is no saddle, and one to no well ends under 0.05 eV below its top. band's_warnings are the program's own codes. estimated_change_at_a_relaxed_volume_eV comes from the pressures and the bulk modulus, and isn't included in any value.", "lab_check": "This missed its check. In 16 cases in Pd–Cu–Si and Fe–Ni–B glasses, changes between guests in the main method's mean activation over the host's own atom were set against those in measured activation energies of diffusion (as tabulated by Faupel et al., Rev. Mod. Phys., 2003). They were off by a mean of 0.92 eV, or 105% of their measured size, and 20 of the 45 over 0.3 eV had the right sign. No barrier, binding, substitution energy or vacancy's energy was checked by itself.", "known_errors": "Sites differ, and one guest's barriers in one host scatter by a median 60% of their mean. A missed path leaves a barrier too high. Twice as many bowed paths from another seed moved 48 barriers by a mean of 0.000 eV (0.0% of their mean size). Going from the one k-point to the mesh moved 1309 barriers of voids and vacancies by a mean of 0.05 eV (5% of their mean size), and a 3×3×3 mesh then moved 16 voids' barriers by a mean of 0.02 eV (1% of their mean size). VASP's r²SCAN, on the same structures, differed from 23 barriers by a mean of 0.005 eV (0.5% of their mean size). The test of a top's order left 13 voids' barriers unchanged, 12 of them in metallic glasses. Three more, in trial cells of nitrides, gave no comparison, as the repeat found a lower start. No larger cell was tried.", "the_host": {"cells": "3 periodic cells with no surface, chosen from four or five for a low energy and no strong Bragg peak, though so small a cell can be partly ordered or demixed. Learned potentials quenched them from the melt (NEP89, under 1 GPa, at about 2 and 40 K/ps). The learned PET-MAD-S 1.6 annealed each briefly and kept whichever of 500 or more local disturbances, swaps of unlike atoms among them, lowered it, and r²SCAN relaxed it to about zero stress. Such a glass can still settle further, and a deposited film can be more porous, less pure or crystalline.", "atoms_in_a_cell": {"P": 20, "Ru": 80}, "in_r²SCAN_without_spin": {"density_g_cm3": 10.66, "one_cell's_rough_bulk_modulus_GPa": 290, "states_at_the_Fermi_level_per_eV_and_atom": 0.82, "mean_Bader_charges_e": {"P": -0.18, "Ru": 0.04}}}, "over_the_hops": {"on_Ru_sites": {"substitution_energy_eV": {"count": 4, "mean": {"r²SCAN": 0.29, "PBEsol": 0.32, "RPBE": 0.3}, "r²SCAN's_range": [0.25, 0.31], "r²SCAN's_standard_error": 0.01, "methods'_agreement_beyond_0.05_eV": {"on_each_member's_sign": {"agree": 4, "disagree": 0}, "on_each_pair's_order": {"agree": 1, "disagree": 0, "too_close_to_tell": 5}}}, "binding_to_the_vacancy_eV": {"count": 4, "mean": {"r²SCAN": 0.12, "PBEsol": 0.14, "RPBE": 0.14}, "r²SCAN's_range": [-0.1, 0.26], "r²SCAN's_standard_error": 0.08, "methods'_agreement_beyond_0.05_eV": {"on_each_member's_sign": {"agree": 4, "disagree": 0}, "on_each_pair's_order": {"agree": 4, "disagree": 0, "too_close_to_tell": 2}}}, "barrier_eV": {"count": 4, "mean": {"r²SCAN": 0.53, "PBEsol": 0.49, "RPBE": 0.5}, "r²SCAN's_range": [0.3], "r²SCAN's_standard_error": 0.17, "methods'_agreement_beyond_0.05_eV": {"on_each_member's_sign": {"agree": 4, "disagree": 0}, "on_each_pair's_order": {"agree": 5, "disagree": 0, "too_close_to_tell": 1}}}, "activation_over_the_host's_own_atom_eV": {"count": 4, "mean": {"r²SCAN": -0.56, "PBEsol": -0.6, "RPBE": -0.55}, "r²SCAN's_range": [-0.3], "r²SCAN's_standard_error": 0.13, "methods'_agreement_beyond_0.05_eV": {"on_each_member's_sign": {"agree": 4, "disagree": 0}, "on_each_pair's_order": {"agree": 6, "disagree": 0}}}}}, "hops": [{"hop": 1, "cell": 1, "between_sites_of": "Ru", "end_over_start_eV": {"r²SCAN": 0.26, "PBEsol": 0.23, "RPBE": 0.23}, "substitution_energy_eV": {"r²SCAN": 0.31, "PBEsol": 0.37, "RPBE": 0.33}, "binding_to_the_vacancy_eV": {"r²SCAN": 0.26, "PBEsol": 0.26, "RPBE": 0.26}, "activation_over_the_host's_own_atom_eV": {"PBEsol": -1.04, "RPBE": -0.86}, "barrier_of_the_host's_own_atom_eV": {"PBEsol": 1.78, "RPBE": 1.57}, "vacancy's_formation_energy_with_no_guest_eV": {"r²SCAN": 1.56, "PBEsol": 1.79, "RPBE": 1.5}, "log10_of_the_hop's_rate_per_s": {"100 °C": {"r²SCAN": -0.8, "PBEsol": -0.7, "RPBE": -0.2, "spread": 0.6}, "400 °C": {"r²SCAN": 5.5, "PBEsol": 5.6, "RPBE": 5.9, "spread": 0.4}}, "in_r²SCAN": {"with_no_vacancy": {"distance_from_the_site_Å": 0.2, "neighbours": {"P": {"count": 1, "shortest_Å": 2.37, "mean_Å": 2.37}, "Ru": {"count": 10, "shortest_Å": 2.58, "mean_Å": 2.73}}, "charge_e": 0.13, "volume_Å³": 11.0, "moment_μB": 0.0}, "at_the_start": {"neighbours": {"P": {"count": 1, "shortest_Å": 2.39, "mean_Å": 2.39}, "Ru": {"count": 10, "shortest_Å": 2.55, "mean_Å": 2.77}}, "charge_e": 0.1, "volume_Å³": 11.8, "moment_μB": 0.0, "atoms_near": "P 0.71 -1.53 -1.70; Ru -0.84 1.91 -1.46; Ru -1.68 1.70 0.93; Ru 1.86 -1.73 0.37; Ru 1.34 0.42 2.17; Ru -0.63 -2.39 0.92; Ru -1.31 -0.56 -2.34; Ru -2.65 -0.86 0.18; Ru 2.91 0.82 -0.06; Ru -1.36 -0.18 2.77; Ru 1.46 1.77 -2.17; P -0.07 2.13 2.67"}, "at_the_top": {"neighbours": {"P": {"count": 2, "shortest_Å": 2.33, "mean_Å": 2.55}, "Ru": {"count": 6, "shortest_Å": 2.41, "mean_Å": 2.56}}, "charge_e": 0.16, "volume_Å³": 11.7, "moment_μB": 0.0, "atoms_near": "P 0.21 -1.63 -1.64; Ru 0.80 -0.68 2.16; Ru -1.49 0.89 -1.72; Ru -2.32 0.63 0.74; Ru 2.50 -0.21 -0.23; Ru 1.05 0.60 -2.24; P -0.65 1.04 2.48; Ru 1.31 -2.58 0.16; Ru 2.57 1.37 1.91; Ru -1.96 -1.20 2.64; Ru -1.18 -3.23 0.68; P 0.81 3.41 0.29; Ru -1.88 -1.61 -2.54; Ru -1.63 3.21 -0.02"}, "moving_most_across_the_top": "the guest", "at_the_end": {"neighbours": {"P": {"count": 2, "shortest_Å": 2.38, "mean_Å": 2.47}, "Ru": {"count": 10, "shortest_Å": 2.6, "mean_Å": 2.78}}, "charge_e": 0.14, "volume_Å³": 11.5, "moment_μB": 0.0}, "jump_Å": 2.51, "neighbours_left_behind": 6, "other_atoms_that_moved_over_1_Å": [], "band": [[0.0, 0.0], [0.2, 0.1], [0.7, 0.6], [1.2, 0.99], [1.8, 0.76], [2.4, 0.33], [2.6, 0.29], [2.5, 0.3], [2.5, 0.25]], "moved_with_spin": false, "rise_in_the_cell's_pressure_from_start_to_top_GPa": 0.31, "estimated_change_at_a_relaxed_volume_eV": {"barrier": 0.01}}}, {"hop": 2, "cell": 1, "between_sites_of": "Ru", "barrier_eV": {"r²SCAN": 0.3, "PBEsol": 0.26, "RPBE": 0.24}, "end_over_start_eV": {"r²SCAN": 0.24, "PBEsol": 0.18, "RPBE": 0.17}, "substitution_energy_eV": {"r²SCAN": 0.3, "PBEsol": 0.32, "RPBE": 0.3}, "binding_to_the_vacancy_eV": {"r²SCAN": 0.19, "PBEsol": 0.19, "RPBE": 0.22}, "activation_over_the_host's_own_atom_eV": {"r²SCAN": -0.46, "PBEsol": -0.43, "RPBE": -0.48}, "barrier_of_the_host's_own_atom_eV": {"r²SCAN": 0.57, "PBEsol": 0.5, "RPBE": 0.5}, "vacancy's_formation_energy_with_no_guest_eV": {"r²SCAN": 1.53, "PBEsol": 1.74, "RPBE": 1.46}, "log10_of_the_hop's_rate_per_s": {"100 °C": {"r²SCAN": 8.8, "PBEsol": 9.4, "RPBE": 9.6, "spread": 0.8}, "400 °C": {"r²SCAN": 10.9, "PBEsol": 11.2, "RPBE": 11.3, "spread": 0.4}}, "in_r²SCAN": {"with_no_vacancy": {"distance_from_the_site_Å": 0.1, "neighbours": {"Ru": {"count": 11, "shortest_Å": 2.47, "mean_Å": 2.7}}, "charge_e": 0.07, "volume_Å³": 11.2, "moment_μB": 0.0}, "at_the_start": {"neighbours": {"Ru": {"count": 10, "shortest_Å": 2.59, "mean_Å": 2.77}}, "charge_e": 0.14, "volume_Å³": 12.9, "moment_μB": 0.0, "cell's_moment_μB": 0.9, "atoms_near": "Ru -2.02 1.58 -0.29; Ru 1.45 0.38 2.15; Ru 0.54 -2.05 1.59; Ru -0.01 1.50 -2.20; Ru -1.20 -0.31 2.39; Ru -0.75 -2.48 -0.73; Ru -1.84 -0.37 -2.01; Ru -0.48 2.19 1.64; Ru 1.60 2.54 -0.28; P 1.44 -0.23 -2.72; Ru -3.13 -0.64 0.43"}, "at_the_top": {"neighbours": {"P": {"count": 1, "shortest_Å": 2.5, "mean_Å": 2.5}, "Ru": {"count": 7, "shortest_Å": 2.62, "mean_Å": 2.8}}, "charge_e": 0.23, "volume_Å³": 13.4, "moment_μB": 0.0, "cell's_moment_μB": 0.8, "atoms_near": "P 0.29 0.04 -2.48; Ru 0.41 0.67 2.50; Ru -0.52 -1.79 1.94; Ru -1.09 1.76 -1.77; Ru 0.55 2.77 0.11; Ru 0.53 -2.09 -1.87; Ru -1.78 -2.21 -0.34; Ru 2.34 -0.90 1.73; Ru 1.73 1.83 -2.12; Ru -2.89 -0.12 -1.59; P 0.29 -3.30 0.22; Ru -2.98 1.77 0.16; Ru -2.22 -0.02 2.73; Ru -1.50 2.48 2.07"}, "moving_most_across_the_top": "the guest", "at_the_end": {"neighbours": {"P": {"count": 1, "shortest_Å": 2.44, "mean_Å": 2.44}, "Ru": {"count": 10, "shortest_Å": 2.66, "mean_Å": 2.89}}, "charge_e": 0.23, "volume_Å³": 13.1, "moment_μB": 0.0, "cell's_moment_μB": 0.6}, "jump_Å": 1.88, "neighbours_left_behind": 6, "other_atoms_that_moved_over_1_Å": [], "band": [[0.0, 0.0], [0.2, 0.02], [0.5, 0.11], [0.8, 0.24], [1.1, 0.27], [1.5, 0.24], [1.9, 0.2]], "moved_with_spin": false, "rise_in_the_cell's_pressure_from_start_to_top_GPa": -0.43, "estimated_change_at_a_relaxed_volume_eV": {"barrier": -0.01}}}, {"hop": 3, "cell": 2, "between_sites_of": "Ru", "barrier_eV": {"r²SCAN": 0.5, "PBEsol": 0.43, "RPBE": 0.48}, "end_over_start_eV": {"r²SCAN": 0.1, "PBEsol": 0.1, "RPBE": 0.11}, "substitution_energy_eV": {"r²SCAN": 0.25, "PBEsol": 0.3, "RPBE": 0.25}, "binding_to_the_vacancy_eV": {"r²SCAN": 0.13, "PBEsol": 0.16, "RPBE": 0.14}, "activation_over_the_host's_own_atom_eV": {"r²SCAN": -0.3, "PBEsol": -0.38, "RPBE": -0.28}, "barrier_of_the_host's_own_atom_eV": {"r²SCAN": 0.67, "PBEsol": 0.65, "RPBE": 0.62}, "vacancy's_formation_energy_with_no_guest_eV": {"r²SCAN": 1.16, "PBEsol": 1.36, "RPBE": 1.12}, "log10_of_the_hop's_rate_per_s": {"100 °C": {"r²SCAN": 6.1, "PBEsol": 7.1, "RPBE": 6.4, "spread": 1.0}, "400 °C": {"r²SCAN": 9.4, "PBEsol": 9.9, "RPBE": 9.5, "spread": 0.5}}, "in_r²SCAN": {"with_no_vacancy": {"distance_from_the_site_Å": 0.2, "neighbours": {"P": {"count": 1, "shortest_Å": 2.28, "mean_Å": 2.28}, "Ru": {"count": 10, "shortest_Å": 2.61, "mean_Å": 2.79}}, "charge_e": 0.19, "volume_Å³": 11.3, "moment_μB": 0.0}, "at_the_start": {"neighbours": {"P": {"count": 1, "shortest_Å": 2.27, "mean_Å": 2.27}, "Ru": {"count": 8, "shortest_Å": 2.58, "mean_Å": 2.77}}, "charge_e": 0.17, "volume_Å³": 12.1, "moment_μB": 0.0, "atoms_near": "P 0.74 2.14 0.00; Ru -1.62 -1.66 1.13; Ru 1.24 -1.94 1.28; Ru 2.63 0.14 0.28; Ru -0.15 -2.36 -1.22; Ru -2.24 1.22 -0.89; Ru -1.00 -0.34 -2.61; Ru 0.94 1.54 2.25; P -2.48 -1.14 -0.96; Ru -0.37 2.13 -2.38; Ru -1.20 2.83 1.04; Ru -0.65 -0.52 3.15; Ru -2.90 0.82 1.58"}, "at_the_top": {"neighbours": {"P": {"count": 2, "shortest_Å": 2.37, "mean_Å": 2.41}, "Ru": {"count": 8, "shortest_Å": 2.41, "mean_Å": 2.74}}, "charge_e": 0.21, "volume_Å³": 11.4, "moment_μB": 0.0}, "moving_most_across_the_top": "the guest", "at_the_end": {"neighbours": {"P": {"count": 2, "shortest_Å": 2.31, "mean_Å": 2.32}, "Ru": {"count": 8, "shortest_Å": 2.48, "mean_Å": 2.75}}, "charge_e": 0.16, "volume_Å³": 11.4, "moment_μB": 0.0}, "jump_Å": 2.34, "neighbours_left_behind": 5, "other_atoms_that_moved_over_1_Å": [], "band": [[0.0, 0.0], [0.4, 0.08], [0.9, 0.27], [1.4, 0.44], [1.6, 0.53], [1.9, 0.37], [2.2, 0.16], [2.3, 0.12]], "moved_with_spin": false, "rise_in_the_cell's_pressure_from_start_to_top_GPa": -0.1, "estimated_change_at_a_relaxed_volume_eV": {"barrier": -0.01}}}, {"hop": 4, "cell": 3, "between_sites_of": "Ru", "barrier_eV": {"r²SCAN": 0.31, "PBEsol": 0.28, "RPBE": 0.3}, "end_over_start_eV": {"r²SCAN": -0.53, "PBEsol": -0.67, "RPBE": -0.56}, "substitution_energy_eV": {"r²SCAN": 0.3, "PBEsol": 0.31, "RPBE": 0.33}, "binding_to_the_vacancy_eV": {"r²SCAN": -0.1, "PBEsol": -0.07, "RPBE": -0.07}, "activation_over_the_host's_own_atom_eV": {"r²SCAN": -0.58, "PBEsol": -0.57, "RPBE": -0.6}, "barrier_of_the_host's_own_atom_eV": {"r²SCAN": 1.0, "PBEsol": 0.92, "RPBE": 0.97}, "vacancy's_formation_energy_with_no_guest_eV": {"r²SCAN": 1.51, "PBEsol": 1.84, "RPBE": 1.46}, "log10_of_the_hop's_rate_per_s": {"100 °C": {"r²SCAN": 8.7, "PBEsol": 9.1, "RPBE": 8.9, "spread": 0.4}, "400 °C": {"r²SCAN": 10.8, "PBEsol": 11.1, "RPBE": 10.9, "spread": 0.3}}, "in_r²SCAN": {"with_no_vacancy": {"distance_from_the_site_Å": 0.2, "neighbours": {"P": {"count": 1, "shortest_Å": 2.26, "mean_Å": 2.26}, "Ru": {"count": 9, "shortest_Å": 2.45, "mean_Å": 2.65}}, "charge_e": 0.09, "volume_Å³": 10.6, "moment_μB": 0.0}, "at_the_start": {"neighbours": {"P": {"count": 1, "shortest_Å": 2.25, "mean_Å": 2.25}, "Ru": {"count": 8, "shortest_Å": 2.46, "mean_Å": 2.67}}, "charge_e": 0.12, "volume_Å³": 11.6, "moment_μB": 0.0, "atoms_near": "P 1.13 -1.07 1.61; Ru -1.38 2.00 -0.39; Ru -1.13 -0.88 -2.11; Ru 0.91 -2.21 -0.90; Ru 1.44 2.18 -0.26; Ru -1.16 -0.58 2.34; Ru 2.34 0.12 -1.42; Ru 0.14 1.37 -2.47; Ru 1.16 1.23 2.35; P -2.90 0.44 -1.33; Ru -3.17 0.34 0.89; Ru -1.58 2.00 2.22; Ru -0.11 -3.00 1.76; Ru 3.10 -1.58 0.33"}, "at_the_top": {"neighbours": {"P": {"count": 2, "shortest_Å": 2.39, "mean_Å": 2.58}, "Ru": {"count": 6, "shortest_Å": 2.43, "mean_Å": 2.6}}, "charge_e": 0.2, "volume_Å³": 12.1, "moment_μB": 0.0, "atoms_near": "P 1.85 -0.34 1.47; Ru -0.39 0.09 2.39; Ru -0.38 -0.27 -2.41; Ru 1.71 -1.53 -1.10; Ru -0.57 2.46 -0.51; Ru -2.44 0.97 0.77; P -2.13 0.99 -1.45; Ru 0.67 -2.30 1.59; Ru 0.94 1.95 -2.63; Ru 1.84 1.89 2.25; Ru 3.09 0.70 -1.42; Ru -0.87 2.65 2.10; Ru 2.27 2.71 -0.39; Ru -2.66 -1.14 2.12"}, "moving_most_across_the_top": "the guest", "at_the_end": {"neighbours": {"Ru": {"count": 10, "shortest_Å": 2.54, "mean_Å": 2.7}}, "charge_e": 0.15, "volume_Å³": 11.2, "moment_μB": 0.0, "cell's_moment_μB": 0.5}, "jump_Å": 2.53, "neighbours_left_behind": 6, "other_atoms_that_moved_over_1_Å": [], "band": [[0.0, 0.0], [0.0, -0.03], [0.0, -0.03], [0.5, 0.17], [1.0, 0.31], [1.6, 0.17], [2.0, -0.14], [2.5, -0.43], [2.5, -0.5], [2.5, -0.46], [2.5, -0.49]], "band's_warnings": ["neb_end_point"], "moved_with_spin": false, "rise_in_the_cell's_pressure_from_start_to_top_GPa": -0.17, "estimated_change_at_a_relaxed_volume_eV": {"barrier": -0.01}}}], "run_times": ["r²SCAN relaxations and elastic bands in our DFT code, for a hop into a vacancy, 8 runs (99 atoms): 25 to 45 s each on one H200.", "searches for lower electronic states, and single points in r²SCAN, PBEsol and RPBE, in our DFT code, 14 runs (99 to 100 atoms): 35 to 140 s each on one H200.", "a search for paths on the learned potential PET-MAD-S 1.6, 4 runs (99 atoms): 208 to 486 s each on 4 vCPUs (AMD EPYC, Intel Xeon).", "r²SCAN relaxations in our DFT code, of a guest on the host's site, 4 runs (100 atoms): 12 to 13 s each on one H200.", "r²SCAN relaxation of an element's crystal in our DFT code, 2 runs (1 to 2 atoms): 9 to 12 s each on 8 vCPUs (AMD EPYC).", "PBEsol relaxation of an element's crystal in our DFT code, 2 runs (1 to 2 atoms): 7 to 9 s each on 8 vCPUs (AMD EPYC).", "RPBE relaxation of an element's crystal in our DFT code, 2 runs (1 to 2 atoms): 8 s each on 8 vCPUs (AMD EPYC).", "searches for lower electronic states, and single points in r²SCAN, PBEsol and RPBE, in our DFT code (100 atoms): 36 s on one H100."]}